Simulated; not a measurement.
{"formula": "NaMg2IO6", "space_group": "Pnnm", "property": "refractive index and optical absorption", "method": {"name": "r²SCAN by independent particles, moved to HSE06's gap, without excitons, local fields, phonons or spin–orbit coupling", "program": "dft", "known_error": "In our tests on 54 crystals with direct gaps over 1.2 eV, it missed the refractive index measured below the gap by 3% on average, while Abbe numbers were about a quarter too high, and absorption near the edge was often only half the measured."}, "notes": ["If p, d or f levels of I form a band edge, spin–orbit coupling mixes them, which can brighten a weak or forbidden transition, though not one that parity forbids, and can shrink the spread between polarisations.", "The remaining notes are on the crystal's structure and ground state.", "The gap in r²SCAN is typically 20 to 30% too narrow, by our tests."], "structure": {"cell": {"a": 5.214, "b": 5.381, "c": 8.169}, "sites": [["Na", "2a", 0, 0, 0], ["Mg", "4f", 0, 0.5, 0.2059], ["I", "2b", 0, 0, 0.5], ["O", "4g", 0.1913, 0.3342, 0], ["O", "8h", 0.1479, 0.2068, 0.3373]], "relaxed_in": "r²SCAN", "starting_structure": "a guess, made by putting other elements into another crystal's structure, and relaxing or resizing it with learned potentials"}, "values": {"refractive_index_at_long_wavelengths": 1.74, "electronic_permittivity": 3.02, "refractive_index_at_589_nm": 1.76, "refractive_index_at_589_nm_by_polarisation": {"along a": 1.78, "along b": 1.73, "along c": 1.76}, "birefringence_at_long_wavelengths": 0.05, "birefringence_at_589_nm": 0.053, "abbe_number": 48, "onset_of_direct_absorption_at_1_per_μm_eV": 5.33, "onset_above_band_gap_eV": 0.86, "onset_of_direct_absorption_at_10_per_μm_eV": 5.6, "direct_absorption_at_589_nm_per_μm": 0, "efficiency_of_an_ideal_solar_cell_0.5_μm_thick_by_direct_absorption_percent": 0.0}, "ground_state": {"method": "r²SCAN", "program": "dft", "energy_above_hull_meV_per_atom": 0, "magnetic_order": "none"}, "notes_on_the_results": {"notes": ["Every transition is moved up by 1.16 eV, which makes the least direct gap 4.47 eV, as in HSE06. That is also its band gap.", "The transition across r²SCAN's least direct gap, at Γ, is forbidden or nearly so: its Kane energy 2|p|²/m is under 0.01 eV. The first transition at that point whose mean Kane energy is 1 eV or more lies 0.87 eV higher.", "Direct absorption that is under 1 per μm, but can still matter in a thick piece, begins at the least direct gap of 4.47 eV.", "Some polarisation reaches 1 per μm at 5.32 eV, and at 5.55 eV all of them do, a spread of 0.23 eV. By axis, it is first reached at 5.42 eV along a, 5.55 eV along b and 5.32 eV along c.", "Up to 11 eV, the mean ε₂, smoothed by 0.1 eV, has a peak of 1.5 at 6.8 eV.", "The onsets share the error of HSE06's gap. In our tests on crystals other than halides to which it gave 4 to 6 eV, HSE06 missed 14 measured band gaps by 0.4 eV on average, nearly always too narrow, and 28 edges of absorption by as much, either way."]}, "run_times": {"this_property": ["HSE06 single point with band energies (20 atoms, 24 k-points, bands at 4 k-points): 15 s on 16 vCPUs (AMD EPYC).", "r²SCAN single point with independent-particle optics (20 atoms, 72 k-points, 136 bands, k·p interpolation between the k-points): 93 s on 4 vCPUs (AMD EPYC).", "r²SCAN single point with independent-particle optics (20 atoms, 72 k-points, 1 k-point for the optics, 30 empty bands): 24 s on 4 vCPUs (AMD EPYC).", "Together these used 12 vCPU-minutes."]}}